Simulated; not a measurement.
{"formula": "K3PuCl6", "space_group": "R-3", "property": "orbital make-up of the electronic states", "method": {"name": "r²SCAN+U (U = 1 eV on Pu), with Löwdin's projections of the states", "program": "dft", "known_error": "We haven't tested it with a U on an f shell, and without a U another choice of orbitals often changes a share by 10 to 60% of itself, and typically moves a centre by 0.1 eV, or by 0.3 for an early metal's d and 0.7 for a metal's p."}, "notes": ["The DFT code projects the states on free atoms' orbitals, made orthogonal by Löwdin's method, and our own script averages over energy, so counts and shares are approximate.", "A shell's centre is the mean energy of the middle 80% of its filled states, over all its element's atoms, and its marks are the means around their 10% and 90% points. Its count includes its share of the bonds, so a formally empty shell has one too.", "Energies are from the valence-band top, and states are counted down to −12 eV, or −17 for K 3p, Pu 6d and Cl 3p. A shell may have gaps between its marks, so its centre is a mean and needn't be a level. Weight in a distant band can pull a mark far out, and the centre too.", "The U lowers the filled states of the shell that it acts on and raises the empty ones, so these figures depend on its size.", "In reality the 5f states of Pu are much changed by spin–orbit coupling and by correlation, which are left out, so their figures are only a rough guide.", "The shares of the highest filled and the lowest empty state are means over any states that are degenerate with them. Those within 0.3 eV can differ, since a flatter band nearby can outweigh that state.", "The rest of the states lies in shells that aren't named, such as most elements' outer s, or in no orbital, as between the atoms. Most metals' empty p shells aren't projected on, so their neighbours' counts and shares take in part of that weight.", "The d shell of Pu is wide enough to take in part of the neighbours' states, so its weight in the filled states can be too high.", "The remaining notes are on the crystal's structure and ground state.", "With spin–orbit coupling a gap in r²SCAN+U is usually too narrow, so it needn't be nearer the real one than the gap without.", "r²SCAN+U can choose the wrong magnetic order, or give one to a crystal that really has none."], "caution": "The crystal's structure or ground state is in some doubt; see the notes after the results.", "structure": {"cell": {"a": 12.7, "c": 15.079}, "sites": [["K", "18f", 0.0467, 0.2709, 0.2041], ["Pu", "3a", 0, 0, 0], ["Pu", "3b", 0, 0, 0.5], ["Cl", "18f", 0.0221, 0.1928, 0.4029], ["Cl", "18f", 0.0303, 0.1844, 0.8902]], "relaxed_in": "r²SCAN+U (U = 1 eV on Pu)", "starting_structure": "a calculated one from the Alexandria database"}, "values": {"filled_shells": {"K 3p": {"electrons_per_atom": 6.0, "centre_eV": -12.88, "lower_mark_eV": -13.0, "upper_mark_eV": -12.8}, "Pu 6d": {"electrons_per_atom": 1.8, "centre_eV": null, "lower_mark_eV": null, "upper_mark_eV": -2.9}, "Pu 5f": {"electrons_per_atom": 5.2, "centre_eV": -0.6, "lower_mark_eV": -2.4, "upper_mark_eV": 0.0}, "Cl 3p": {"electrons_per_atom": 5.6, "centre_eV": -2.68, "lower_mark_eV": -3.4, "upper_mark_eV": -2.1}}, "shares_within_0.3_eV_of_the_valence_band_top_percent": {"Pu 5f": 94, "Cl 3p": 5, "the rest": 1}, "shares_within_0.3_eV_of_the_conduction_band_bottom_percent": {"Pu 5f": 93, "Cl 3p": 6, "the rest": 2}, "shares_of_the_highest_filled_state_percent": {"Pu 5f": 97, "Cl 3p": 2, "the rest": 1}, "shares_of_the_lowest_empty_state_percent": {"Pu 5f": 93, "Cl 3p": 5, "the rest": 2}, "other_spins_edge_below_the_valence_band_top_eV": 2.03, "other_spins_edge_above_the_conduction_band_bottom_eV": 1.69, "top_and_bottom_have_opposite_spins": false}, "ground_state": {"method": "r²SCAN+U", "program": "dft", "energy_above_hull_meV_per_atom": 27, "magnetic_order": "ferromagnetic", "kind_of_order_is_decided_in_this_method": false}, "notes_on_the_results": {"notes": ["Part of Pu 6d lies far down, among the s bands, which pull its lower mark down to −14.9 eV, and can pull its centre too, which comes out at −5.79 eV, so neither is given as a value.", "The highest energy at which K 3p holds most of the states is −12.73 eV, and the next band begins 8.75 eV above that.", "The remaining notes are on the crystal's structure and ground state.", "The ground state's moments on plutonium are the spins alone, without the orbital moments that spin–orbit coupling brings. The real moments on plutonium, and their order, may be quite different, or they may vanish.", "The magnetic order is undecided, since the lowest states are too close to rank with confidence. The spins lie 7.5 Å or more apart and hardly couple, so they would be paramagnetic at all but the lowest temperatures.", "An order of the f orbitals strains the crystal by up to 0.3% and shifts atoms by up to 0.02 Å, which is averaged out in the structure that is given.", "The electrons with a U may settle in several states, and this is the lowest that a search found in this cell."]}, "run_times": {"this_property": ["r²SCAN+U single point with density of states (20 atoms, 3×3×3 k-mesh, 7×7×7 k-mesh for the density of states, spin-polarised): 6.8 min on 16 vCPUs (Intel Xeon)."]}}